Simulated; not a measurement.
{"formula": "Tl2TcI4Cl2", "space_group": "C2/m", "property": "magnetic ground state among collinear orders", "method": {"name": "r²SCAN+rVV10", "program": "dft", "known_error": "On insulators without a U in our tests, it told rightly whether a magnet has a net moment or is an antiferromagnet in 124 of 135, missed measured ordered moments by 0.4 μB on average, and gave an order to 9 of 22 that really have none. Its competing phases and elements may have used any of our builds. Put on one zero, their energies agreed within 0.13 meV per atom in nine of ten, but about one magnetic run in fifty ended in another state."}, "notes": ["The moments are spins alone, and a site's is that within a sphere whose radius is about 0.4 of its atom's shortest bond. That holds only a third to three quarters of a 4d or 5d ion's spin.", "The values with spin–orbit coupling rest on a further run, with no atom moved and the spins started along c. All the others leave it out.", "Without a U, the gap in r²SCAN+rVV10 of a compound with moments on an open d shell can be several times too narrow."], "caution": "Some of these results are doubtful; see the notes after them.", "structure": {"cell": {"a": 12.304, "b": 7.854, "c": 7.912, "beta": 129.32}, "sites": [["Tl", "4i", 0.2503, 0, 0.7035], ["Tc", "2a", 0, 0, 0], ["I", "8j", 0.0288, 0.2451, 0.7857], ["Cl", "4i", 0.244, 0, 0.2853]], "relaxed_in": "r²SCAN+rVV10", "starting_structure": "a calculated one from the Alexandria database"}, "values": {"magnetic_order": "antiferromagnetic", "kind_of_order_is_decided_in_this_method": true, "net_moment_μB_per_formula_unit": 0.0, "site_moments_μB": {"Tc": [2.01, -2.01], "Cl": [0.07, -0.07]}, "with_spin_orbit": {"sizes_of_spin_moments_μB": {"Tc": 2.01}}, "without_it_on_the_same_k_points": {"sizes_of_spin_moments_μB": {"Tc": 2.01}}, "list_of_orders": [{"order": "the ground state's order (spins opposed in all of the Tc–Tc pairs at 7.31 Å and all at 7.37 Å)", "energy_meV_per_magnetic_atom": -16.2}, {"order": "spins opposed in half of the Tc–Tc pairs at 7.31 Å and half at 7.37 Å", "energy_meV_per_magnetic_atom": -13.2}, {"order": "spins opposed in none of the Tc–Tc pairs at 7.31 Å and all at 7.37 Å", "energy_meV_per_magnetic_atom": -11.0}, {"order": "spins opposed in all of the Tc–Tc pairs at 7.31 Å and none at 7.37 Å", "energy_meV_per_magnetic_atom": -9.6}, {"order": "parallel spins", "energy_meV_per_magnetic_atom": 0}]}, "ground_state": {"method": "r²SCAN+rVV10", "program": "dft", "energy_above_hull_meV_per_atom": 0}, "notes_on_the_results": {"notes": ["By their coarse meshes of k-points, the list's energies can be several meV off.", "Spins are opposed in all of the Tc–Tc pairs at 7.30 Å and in all at 7.36 Å. The spins form alternating (100) layers, 4.8 Å apart. With its spins parallel, the net moment is 3.00 μB per formula unit, which counts the spin outside the spheres too.", "This is the lowest state found from six collinear starts. The list's distances and energies, per Tc, are from rougher runs with fewer k-points, on the structure relaxed from parallel spins. With the two compared states relaxed and with the full k-points, this state lies 16.3 meV per Tc below parallel spins. The list leaves out the state without moments, which lies at +1268."]}}